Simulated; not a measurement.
{"formula": "Mg6Pt", "space_group": "Cmcm", "property": "optical response and colour of a metal", "method": {"name": "r²SCAN", "program": "dft", "known_error": "In our tests on 21 metals, its reflectance near 633 nm missed the measured one by 4 percentage points in the median, but by 19 to 28 in copper, TiN and AuAl₂, and in an earlier test by 38 in VN."}, "notes": ["The spectrum is that of independent particles, without local fields or spin–orbit coupling. The free electrons' damping isn't calculated, but taken as 0.1 eV. The transitions between bands are smeared by 0.1 eV, and their lifetimes, which would smooth peaks and dips, are left out.", "A reflectance is a flat surface's at normal incidence, and the colour is that of its mirror reflection in daylight. They and ε are means over polarisations. The film is free-standing and has that mean ε, and the sunlight is AM1.5G. The sphere is far smaller than the wavelength, and a value for a range is a mean over photon energy.", "The lowest plasmon is taken as the first energy at which ε₁ rises through zero with an ε₂ under 2, or under 5 if that zero is sharp. The strongest peak of energy loss can lie far higher. Over 8 eV ε₁ often grazes zero, so the plasmon can be many eV wide, and another zero could have counted. Its energy hasn't been tested against measurement."], "structure": {"cell": {"a": 8.378, "b": 7.353, "c": 9.285}, "sites": [["Mg", "8e", 0.1736, 0, 0], ["Mg", "8f", 0, 0.3373, 0.0875], ["Mg", "8g", 0.1838, 0.7115, 0.25], ["Pt", "4c", 0, 0.0343, 0.25]], "relaxed_in": "r²SCAN", "starting_structure": "a calculated one from the Alexandria database"}, "values": {"unscreened_plasma_energy_of_free_electrons_eV": 5.44, "least_unscreened_plasma_energy_over_polarisations_eV": 4.59, "polarisation_of_plasmon_and_onset": "along c", "lowest_plasmon_eV": 11.35, "interband_onset_eV": null, "reflectance_percent": {"450 nm": 77, "550 nm": 80, "633 nm": 80, "650 nm": 80}, "permittivity_at_633_nm": {"ε1": -22, "ε2": 15}, "interband_ε2": {"0.5 eV": 101, "0.75 eV": 84, "1 eV": 48, "1.25 eV": 32, "1.5 eV": 28, "2 eV": 14, "3 eV": 5.3, "5 eV": 2.3}, "plasmonic_quality_−ε1/ε2_at_633_nm": 1.5, "colour_CIELAB": {"L*": 92, "a*": -1, "b*": 2, "C*": 2}, "sunlight_absorbed_by_an_opaque_piece_percent": 20, "daylight_through_a_10_nm_film_percent": 26, "width_of_hyperbolic_range_eV": 0.0, "absorption_of_a_small_sphere_in_water_um2_per_um3": {"400 to 700 nm": 14, "700 to 1350 nm": 2.5}, "mean_interband_ε2_from_800_to_2500_nm": 56}, "ground_state": {"method": "r²SCAN", "program": "dft", "energy_above_hull_meV_per_atom": 7, "magnetic_order": "none"}, "notes_on_the_results": {"notes": ["The free electrons' plasma energy is 5.44 eV (5.6 along a, 4.6 along b and 6.0 along c). The plasmon is given for light polarised along c, where the crystal conducts best. With the transitions between bands, the lowest plasmon lies at 11.35 eV, where that polarisation's ε₁ rises through zero and ε₂, with the free electrons' part, is 0.51.", "For light polarised along c, the ε₂ of the transitions between bands is already over 1 at 0.3 eV, the lowest energy that is looked at, so no onset is given. A clear window, in which it stays under 1 just above the plasmon, is looked for only where the plasmon lies under 5 eV.", "At 633 nm, depending on the polarisation, it reflects 78% along a, 78% along b and 84% along c, a contrast of 6 points.", "The absorption of a small sphere of it in water has no strong, clear peak between 0.5 and 5 eV, but rises to 235 μm² per μm³ by 5 eV. The sphere's plasmon needs ε₁ near −3.5 and a small ε₂."]}, "run_times": {"this_property": ["r²SCAN single point with independent-particle optics (14 atoms, 216 k-points, 172 bands, k·p interpolation between the k-points): 3.2 min on 4 vCPUs (AMD EPYC)."]}}